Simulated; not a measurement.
{"formula": "Ag2(SH)Cl", "space_group": "P4mm", "property": "electric field gradients and quadrupole couplings", "method": {"name": "r²SCAN+rVV10", "program": "dft", "known_error": "In our tests on 74 crystals, 83 quadrupole couplings of various elements lay typically 10% from the measured ones, and within 25% four times in five, though small ones can be far off."}, "notes": ["The gradients are for atoms at rest. Vzz is the tensor's principal value of largest size. A coupling is the size of eQVzz/h, for the isotope's tabulated quadrupole moment Q (Stone, IAEA, INDC(NDS)-0833, 2021).", "Our tests had no ²H.", "The remaining notes are on the crystal's structure and ground state.", "r²SCAN+rVV10 puts Cu's and Ag's filled d levels too high, so such a compound's gap is typically 0.6 to 1.1 eV too narrow, and can close."], "caution": "Some of these results are doubtful; see the notes after them.", "structure": {"cell": {"a": 4.885, "c": 3.796}, "sites": [["Ag", "2c", 0.5, 0, 0], ["H", "1a", 0, 0, 0.4865], ["S", "1a", 0, 0, 0.1327], ["Cl", "1b", 0.5, 0.5, 0.6001]], "relaxed_in": "r²SCAN+rVV10", "starting_structure": "a calculated one from the Alexandria database"}, "values": {"sites": {"Ag": {"Vzz_1e21_V_per_m2": -11.0, "asymmetry": 0.89}, "H": {"Vzz_1e21_V_per_m2": 2.24, "asymmetry": 0.0, "isotope": "2H", "quadrupole_coupling_size_MHz": 0.155, "highest_NQR_line_MHz": 0.116}, "S": {"Vzz_1e21_V_per_m2": 12.7, "asymmetry": 0.0, "isotope": "33S", "quadrupole_coupling_size_MHz": 21.3, "highest_NQR_line_MHz": 10.7}, "Cl": {"Vzz_1e21_V_per_m2": -3.67, "asymmetry": 0.0, "Vzz_axis": "along c", "isotope": "35Cl", "quadrupole_coupling_size_MHz": 7.25, "highest_NQR_line_MHz": 3.62}}}, "ground_state": {"method": "r²SCAN+rVV10", "program": "dft", "energy_above_hull_meV_per_atom": 37, "magnetic_order": "none"}, "notes_on_the_results": {"notes": ["By Löwdin's projections, Cl's p orbital along the axis of Vzz holds 1.91 electrons, and the two across it 1.88 each on average. These counts move charge from anions to cations, so they compare only between sites with like neighbours, and to about 0.03 electron. In our tests an imbalance of under 0.2 electron followed the gradient poorly.", "Where the asymmetry is near 1, Vzz's sign and axis say little.", "The remaining notes are on the crystal's structure and ground state.", "The crystal's relaxation moved far from the starting structure."]}, "run_times": {"this_property": ["r²SCAN+rVV10 single point with electric field gradients (5 atoms, 432 k-points): 11 s on 4 vCPUs (Intel Xeon).", "r²SCAN+rVV10 single point (5 atoms, 432 k-points): 12 s on 4 vCPUs (Intel Xeon).", "Together these used 92 vCPU-seconds."]}}